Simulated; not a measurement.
{"formula": "WMoO6", "space_group": "Amm2", "property": "point defect", "of": {"defect": "interstitial Mo"}, "method": {"name": "r²SCAN supercell at one k-point, searched from several starting structures in PBEsol, corrected for its size, and set against HSE06's band edges", "program": "VASP 6.6.1, with our DFT code for the band edges and the permittivity, and pydefect 0.10.1 for the correction", "known_error": "This sort of defect wasn't checked systematically, but donors' levels deeper than 0.1 eV were 0.4 eV from measured ones on average, and anion vacancies' 0.6 eV; formation energies were 0.5 eV off for Schottky and Frenkel pairs, nearly all in halides, and a like calculation of neutral oxygen vacancies was 0.8 eV off."}, "notes": ["Charges from +6 to +2 were calculated, in a supercell of 64 atoms whose images lie 10.7 Å apart. There, at one mean-value k-point, away from Γ, VASP relaxed eight defect structures with PBEsol, and then, with r²SCAN, the best at each charge that the defect held. A relaxation stops, often at its first step in the second functional, once it is predicted to gain under 4 meV more in the first or 8 meV in the second, and that gain is counted. One that runs out of steps may have up to 50 meV left. The size correction (after Kumagai and Oba) uses a static permittivity of 9 to 176 by axis.", "The band edges are HSE06's, by our DFT code, 2.7 eV apart. Aligned by the mean electrostatic potential, HSE06's valence-band top lies 0.66 eV below r²SCAN's, and its conduction-band bottom 0.28 eV above r²SCAN's, whose gap is 1.79 eV with the supercell's settings. These values leave out spin–orbit coupling, which narrows the ground state's gap by 0.07 eV. Unless it is said below, a deep level stays put while those edges move, so its depth changes by that edge's shift.", "Only its likeliest places were calculated, so a lower one may have been missed. Only the nearest neighbours are listed, so longer bonds may be left out.", "The remaining notes are on the crystal's structure and ground state.", "The gap in r²SCAN is typically 20 to 30% too narrow, by our tests."], "caution": "Some of these results are doubtful; see the notes after them.", "structure": {"cell": {"a": 7.364, "b": 5.512, "c": 5.559}, "sites": [["W", "2a", 0, 0, 0], ["Mo", "2b", 0.5, 0, 0.1482], ["O", "4c", 0.2509, 0, 0.0693], ["O", "4d", 0, 0.2455, 0.7965], ["O", "4e", 0.5, 0.2443, 0.3425]], "relaxed_in": "r²SCAN", "starting_structure": "a calculated one from the Materials Project"}, "values": {"stable_charges": null, "transition_levels": null, "formation_energy_with_fermi_level_at_valence_band_top_eV": null, "formation_energy_with_fermi_level_in_mid_gap_eV": null}, "ground_state": {"method": "r²SCAN", "program": "our DFT code", "energy_above_hull_meV_per_atom": 7, "magnetic_order": "none"}, "notes_on_the_results": {"notes": ["The defect's levels aren't settled, since at a charge of +5 and +4 the whole cell rearranged. Started from the same rearrangement, the perfect supercell gains nothing that matters in PBEsol, so the rearrangement is the defect's own, and reaches too far for this cell.", "The study goes on without counting those runs of the defect, so none of the numbers below is settled. That leaves no calculated state at a charge of +4, though one there may be stable. It may lie far lower, so any formation energy below may be far too high, and any charge beyond those that were calculated is a guess. As the Fermi level rises through the gap, the defect's charge goes from +6 to +5, then +4, then +3, then +2, then +1, then 0. (+6/+5) lies 1.94 eV above the valence-band top and 0.78 eV below the conduction-band bottom: its electron traps itself on a pair of Mo that were 3.84 Å apart. That comes from the closed shell's own orbital, counted from the band edge, which avoids the self-interaction that spreads such a carrier. This level moves with that edge, so HSE06's shift is no part of its depth. In our tests an electron that spreads this far over its neighbours came out up to 1 eV deeper than in HSE06, where that charge often wasn't stable. (+5/+4) isn't settled: at a charge of +4, a state that holds its electron may be missing. (+4/+3) isn't settled: at a charge of +4, a state that holds its electron may be missing. (+3/+2) isn't settled: at a charge of +3, a further electron may well be held like the one before it, but this method can't show by how much. (+2/+1) isn't settled: at a charge of +2, a further electron may well be held like the one before it, but this method can't show by how much. (+1/0) isn't settled: at a charge of +1, a further electron may well be held like the one before it, but this method can't show by how much. It isn't known whether the defect can turn negative.", "At a charge of +6, it has 4 O at 1.78 to 1.86 Å, and 3 O atoms have moved 0.8 to 0.9 Å towards it. At a charge of +5 the defect has the trapped electron. It is shared by two Mo, which close from 3.84 to 3.71 Å and hold 36% and 18% of its orbital.", "Formation energy, not settled: −1.96 eV with the Fermi level in mid-gap (−10.14 eV at the valence-band top and 4.91 eV or less at the conduction-band bottom), under the conditions of growth that favour the defect most, with a chemical potential, counted from the element at 0 K, of −4.62 eV for Mo, in equilibrium with solid WO₃ from the Materials Project and solid Mo₉O₂₆ from the Materials Project. Under the conditions that favour it least, it costs 0.36 eV more. Where the energy is below zero, the defect would form until it had moved the Fermi level. These energies put the crystal 7 meV per atom above its competing phases of other formulas, which is within the functional's error, so it is taken as level with them, which narrows the chemical potentials' range or fixes them.", "At a charge of +5 the defect can capture a hole from the valence-band top, which frees 1.94 eV. Its luminescence isn't settled, since its levels aren't, so these numbers are only for information. The atoms then move, by 4.5 amu^½ Å in mass-weighted distance, and give 1.20 eV to phonons, so the emission peaks at 0.75 eV. Of that relaxation, 0.76 eV is the correction for the cell's size, mostly for the ions' polarisation beyond it. The motion and its forces are only those within the cell. By the forces that set off that motion, the phonons' mean energy is 60 meV, and so the Huang–Rhys factor is 20. That makes the band 0.63 eV wide at half its height in the cold, and 0.70 eV at 300 K. The two states' parabolas cross 0.12 eV up, which is the classical barrier to capture without light. Any error in HSE06's gap passes into these energies.", "Where Mo has a partly filled d or f shell, its levels are less sure, since r²SCAN misplaces such a shell. At a charge of +6 the correction for the cell's size is 2.1 eV. It takes the charge as a point, and hasn't been tested here at so high a charge, so what rests on that state is less sure than usual.", "These further numbers aren't settled. States at a charge of +5 and +4 aren't counted, since the whole cell rearranged. A state at a charge of +3 isn't counted, since this method can't put a further, loosely held electron on the same footing as the trapped first one. If they are counted, then by r²SCAN's own states, at +6, +5, +4 and +3, without the trapped one, (+6/+5) lies 1.04 eV below the conduction-band bottom, the metastable (+4/+3) lies 0.67 eV below the conduction-band bottom, (+5/+3) lies 0.13 eV below the conduction-band bottom, (+5/+4) lies 0.40 eV inside the conduction band and the uncounted state at a charge of +4 misses being stable by 0.54 eV. A carrier in a wide orbital is counted from its band edge there, and moves with it from r²SCAN to HSE06. The energy of so spread an electron depends on the cell. At its one k-point, the perfect crystal's lowest empty level lies 0.29 eV above the conduction-band bottom.", "Another form of this crystal is 4 meV per atom lower, so this one may be unstable to a distortion that this supercell can't hold."]}, "run_times": {"this_property": ["Our DFT code, r²SCAN single point (8 atoms, 72 k-points): 5 s on 4 vCPUs (AMD EPYC).", "Our DFT code, HSE06 single point with band energies (8 atoms, 72 k-points, bands at 2 k-points): 24 s on 16 vCPUs (AMD EPYC).", "Our DFT code, r²SCAN single point with band energies (8 atoms, 200 k-points, bands at 4 k-points): 11 s on 4 vCPUs (AMD EPYC).", "Our DFT code, r²SCAN DFPT Γ-point phonons, permittivity and Born charges with their ground state (8 atoms, 128 k-points, further k-points of its own for the field's response): 18 s on 16 vCPUs (AMD EPYC).", "Our DFT code, r²SCAN DFPT Γ-point phonons with their ground state (8 atoms, 512 k-points): 22 s on 16 vCPUs (AMD EPYC).", "pydefect, finite-size charge corrections, 22 runs: 2 to 8 s each on 4 vCPUs (AMD EPYC), summing to 92 s.", "Its runs, timed or not, include those on the perfect crystal, and any on an element, but not those behind its hull of competing phases."]}}